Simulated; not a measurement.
{"formula": "NbS", "space_group": "P6_3/mmc", "property": "relaxed structure and formation energy", "method": {"name": "r²SCAN", "program": "dft", "known_error": "On compounds other than oxides and halides in our tests, it missed measured formation enthalpies by 0.06 eV per atom and volumes by 1.6% on average. Its competing phases and elements may have used one too. Put on one zero, their energies agreed within 0.13 meV per atom in nine of ten, but about one magnetic run in fifty ended in another state."}, "notes": ["The hull is built from a list of measured and predicted phases of these elements, in the same method. Most of those were relaxed by a learned potential and then loosely by DFT, which in a few left the potential's cell as it was.", "In our tests the cohesive energies of 22 transition metals missed by 0.4 eV per atom on average, and a compound carries its elements' errors in proportion.", "The states at the Fermi level are averaged over about 0.1 eV.", "The formation energy is relative to bcc Nb and orthorhombic S₈."], "caution": "Some of these results are doubtful; see the notes after them.", "structure": {"cell": {"a": 3.299, "c": 6.624}, "sites": [["Nb", "2a", 0, 0, 0], ["S", "2c", "1/3", "2/3", 0.25]], "relaxed_in": "r²SCAN", "before_relaxation": {"source": "a measured one from the Crystallography Open Database", "space_group": "P6_3/mmc", "cell": {"a": 3.32, "c": 6.46}, "sites": [["Nb", "2a", 0, 0, 0], ["S", "2c", "1/3", "2/3", 0.25]]}}, "values": {"formation_energy_eV_per_atom": -1.073, "energy_above_hull_meV_per_atom": 79, "cohesive_energy_eV_per_atom": 5.77, "band_gap_eV": 0.0, "states_at_fermi_level_per_eV_per_atom": 0.68, "unenhanced_sommerfeld_coefficient_mJ_per_K2_per_mol_of_atoms": 1.6, "density_g_per_cm3": 6.65, "volume_Å3_per_atom": 15.61, "magnetic_order": "none", "dimensions_of_bonding": 3, "is_polar": false, "nearest_neighbours_Å": {"Nb–S": 2.52}, "neighbours": {"Nb": "6 S at 2.52 Å and 8 Nb (6 at 3.30 and 2 at 3.31 Å) [NbS₆ octahedron, angles 82 to 98°]", "S": "6 Nb at 2.52 Å"}, "lowest_mixture_of_other_formulas": [{"formula": "Nb3S4", "space_group": "P6_3/m", "share_of_atoms": 0.768, "formation_energy_eV_per_atom": -1.303, "structure_is_from": "the Materials Project"}, {"formula": "Nb14S5", "space_group": "Pnma", "share_of_atoms": 0.232, "formation_energy_eV_per_atom": -0.649, "structure_is_from": "the Materials Project"}], "energy_above_that_mixture_meV_per_atom": 79}, "measured": ["Measured at an unlisted temperature: a = 3.320 Å and c = 6.460 Å (Schönberg, Acta Metallurgica 2, 427, 1954; COD 1539266). The relaxed volume is 1.2% larger.", "Measured: volume 15.42 Å³/atom (diffraction)."], "notes_on_the_results": {"notes": ["A learned potential took the relaxation's first steps, and DFT finished it. Its relaxation looked for no distortion of lower symmetry, except any that an order of spins or orbitals brings. A separate calculation of its harmonic phonons, in the same method, gave an imaginary mode. That may mean that the crystal would distort at 0 K, but in a metal or a magnet it can also be only an error of that calculation. These values are for the structure as given.", "Through its 6 S, Nb shares faces with 2 Nb, edges with 6 Nb, and corners with 12 Nb (Nb–S–Nb 136°).", "Another structure of this formula, a measured one (COD 4031688) in space group P-6m2, lies 4 meV per atom above the crystal, which counts as a tie, and has nearly the same volume.", "The relaxed crystal is itself among the listed phases, one from the Materials Project, and the Materials Project or the COD lists a sample in its space group.", "No lower state came from starting with parallel or opposed spins."]}, "run_times": {"relaxation_and_ground_state": ["r²SCAN single point, 10 runs: from 3 s (4 atoms, 196 k-points, spin-polarised) to 15 s (4 atoms, 726 k-points, spin-polarised, light settings) on 4 vCPUs, summing to 77 s.", "r²SCAN relaxation (4 atoms, 726 k-points, 5 steps): 8 s on 4 vCPUs (AMD EPYC).", "r²SCAN relaxation (4 atoms, 4,000 k-points, 5 steps): 4 s on 16 vCPUs (AMD EPYC).", "r²SCAN single point with band energies (4 atoms, 864 k-points, bands at 272 k-points): 15 s on 4 vCPUs (Intel Xeon).", "Together these used 7.7 vCPU-minutes."]}}